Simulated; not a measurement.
{"what": "The passage of one Rh atom through graphene with a divacancy whose 4 rim atoms are replaced by N.", "series": ["Metals through graphene with a divacancy whose 4 rim atoms are replaced by N (the metal changes)", "Rh through openings in graphene (the opening changes)"], "method": "Plane-wave PAW DFT in our DFT code, with a smooth cutoff about 510 eV, Gaussian smearing of 0.05 eV, a dipole correction and a search for lower electronic states at each minimum and top. Structures, and every value that names no other method, are from r²SCAN+rVV10 on a shifted 2×2 k-mesh, at its own lattice constant. The values of HSE06+rVV10, rev-vdW-DF2, RPBE are single points at those structures, and not their own minima or saddles. HSE06's rVV10 has our DFT code's own fitted damping. RPBE has no dispersion. Each value under energies includes the change that r²SCAN+rVV10 gave on a shifted 4×4 k-mesh. The periodic cell is neutral, with one guest, and the sheet free-standing, with no substrate, metal film or field. Energies are static, with no zero-point or thermal terms, and with collinear spin and no spin–orbit coupling.", "search": "The learned potential PET-MAD-S 1.6 proposed the structures: it dropped the atom on up to ten spots of each face (or of one, where they're alike) and put it at 16 random places in the sheet, all within 2.5 Å of the defect's middle. The minima and tops given here were then relaxed in r²SCAN+rVV10, with every atom free and the cell fixed, the tops by a climbing elastic band. The atom was also dropped into the widest channel in r²SCAN+rVV10 itself. The path is the lowest over all those hops, which may be joined through copies by symmetry. Hops that looked far lower than the highest weren't climbed. No path was tried on which the atom stays behind in place of one of the sheet's, so a lower route may exist.", "lab_check": "The barriers are unchecked, as we found no measured one for a metal's passage through a known opening. Against related measurements, mostly on supported sheets or bulk crystals, r²SCAN+rVV10 missed two of our marks. Taking a top under the free atom's energy plus 0.3 eV as passable, it gave 4 of 5 reported outcomes (3 of them inferred with DFT's help), but not the only one that was blocked, Au at bilayer silica. For K on graphene it gave a binding 46% (0.46 eV) stronger, and a height just over 7% lower, than those on graphite, against marks of 25% and 7%. It met our marks on 6 bond lengths in graphene's holes (1.2% off on average; 4 are EXAFS fits of N-doped carbon powders) and on adatoms' sites and magnetism (5 of 6 right, but not Co's site).", "known_errors": "The search can miss a lower path or minimum. A second one, with other random starts and twice the effort, moved 5 of 58 random cases' barriers by over 0.1 eV: one down by 0.4 eV (53%), and four up by 8 to 14%. Another learned potential led DFT to a barrier over 0.1 eV lower in 2 of 27 (by 4 to 5%), and to such a deeper minimum in 1 of 28 (by 7% of its binding). Cells about twice as large moved 10 barriers by 0.05 eV on average (1.5% of their mean, but 45% of the smallest), and their binding energies by up to 7%, though the cases that depend most on the k-mesh weren't among them. In 4 cases VASP, on the same structures, differed by up to 0.02 eV in the barrier (at most 8%) and up to 0.13 eV in the binding energy (29% of that one).", "definitions": "A minimum counts if the guest has pulled none of the sheet's atoms from its place and lies within 3.3 Å of the defect's axis, or else only where no other was found. A landing is the lowest such one that an atom dropped from that side relaxed into, which can lie within the sheet, or at which the proposed paths stopped at over 0.5 Å from the middle on that side, if the way from there has the same top. A barrier is the path's top over that landing, so it leaves out the energy to get away again afterwards. The binding energy is the free atom's and the empty sheet's, less that of the deepest minimum that counts, which needn't lie on the path. A height is over the sheet's middle plane, as that lies about the atom. The solid metal is fcc Rh.", "empty_sheet": {"cell": "C66N4", "unstrained_lattice_constant_A": 2.455, "faces_are_alike": true, "widest_straight_channel_radius_to_the_nuclei_A": 1.92, "buckling_A": 0.3, "cell_moment_muB": {"r²SCAN+rVV10": 0.0, "HSE06+rVV10": 0.0, "rev-vdW-DF2": 0.0, "RPBE": 0.0}, "work_function_of_the_upper_face_eV": 4.51, "about": "This is the lowest form that was found from starts near the plain cut. One whose atoms have hopped to other sites could be lower.", "largest_move_as_the_opening_relaxed_A": 0.17}, "free_atom_moment_muB": {"r²SCAN+rVV10": 3.0, "HSE06+rVV10": 3.0, "rev-vdW-DF2": 3.0, "RPBE": 3.0}, "outcome": "From above the atom relaxes as far as it does from below, so no barrier was found on the way in. What holds it back is the depth of its minimum. In r²SCAN+rVV10 the opening holds the atom 5.9 eV more tightly than the perfect sheet does, so getting away costs more than passing.", "energies": {"barrier_from_above_eV": {"r²SCAN+rVV10": 0.0}, "binding_energy_eV": {"r²SCAN+rVV10": 7.25, "HSE06+rVV10": 6.9, "rev-vdW-DF2": 7.54, "RPBE": 6.04}, "deepest_minimum_over_the_solid_metal_eV": {"r²SCAN+rVV10": -1.46}, "deepest_minimum_over_an_adatom_on_the_perfect_sheet_eV": {"r²SCAN+rVV10": -5.86, "HSE06+rVV10": -5.63, "rev-vdW-DF2": -5.77, "RPBE": -5.13}}, "agreement": {"binding_energy": "The 4 functionals span 1.50 eV (21% of r²SCAN+rVV10's value), and agree on the sign."}, "landing_from_above": {"height_A": -0.0, "nearest_neighbours_A": {"N": [1.94, 1.94, 1.94, 1.94]}, "guest_hirshfeld_moment_muB": 0.0, "guest_bader_charge_e": 0.78, "largest_move_of_a_sheet_atom_A": 0.17, "cell_moment_muB": {"r²SCAN+rVV10": 0.0, "HSE06+rVV10": 1.0, "rev-vdW-DF2": 0.0, "RPBE": 0.0}, "about_the_moments": "On the finer k-mesh r²SCAN+rVV10 gives the cell 0.64 μB, so these moments, and the splitting of any levels, come partly from the coarser one.", "work_function_of_the_upper_face_eV": 4.4}, "structures": {"about": "Cartesian positions in Å, from r²SCAN+rVV10, of the guest and of 24 of the sheet's atoms about its way.", "cell": [[14.728, 0.0, 0.0], [-7.364, 12.755, 0.0], [0.0, 0.0, 14.0]], "empty": ["C -1.75 2.47 -0.07", "N -0.57 1.83 -0.15", "C -1.82 3.90 -0.04", "C 1.82 -3.90 0.04", "N 0.57 -1.83 0.15", "C 1.75 -2.47 0.06", "N 1.87 0.43 -0.15", "C 3.02 -0.27 -0.07", "C 0.58 2.49 -0.12", "C 1.87 1.75 -0.12", "C -0.60 4.62 -0.04", "C 0.62 3.91 -0.06", "C 2.99 -1.72 0.00", "C 4.29 0.38 -0.04", "C 3.08 2.50 -0.06", "C -4.29 -0.38 0.04", "C -3.08 -2.50 0.06", "C -3.02 0.27 0.06", "N -1.87 -0.43 0.15", "C -2.99 1.72 0.00", "C -0.62 -3.91 0.06", "C 0.60 -4.62 0.04", "C -1.87 -1.75 0.12", "C -0.58 -2.49 0.12"], "landing_from_above": ["Rh 0.00 0.00 0.00", "C -1.74 2.47 0.00", "N -0.51 1.87 0.00", "C -1.80 3.90 0.00", "C 1.80 -3.90 0.00", "N 0.51 -1.87 0.00", "C 1.74 -2.47 0.00", "N 1.87 0.49 0.00", "C 3.01 -0.27 0.00", "C 0.65 2.57 0.00", "C 1.90 1.85 0.00", "C -0.60 4.64 0.00", "C 0.64 3.96 0.00", "C 2.97 -1.71 0.00", "C 4.28 0.39 0.00", "C 3.11 2.53 0.00", "C -4.28 -0.39 0.00", "C -3.11 -2.53 0.00", "C -3.01 0.27 0.00", "N -1.87 -0.49 0.00", "C -2.97 1.71 0.00", "C -0.64 -3.96 0.00", "C 0.60 -4.64 0.00", "C -1.90 -1.85 0.00", "C -0.65 -2.57 0.00"]}, "run_times": ["relaxation with r²SCAN+rVV10 in our DFT code (2 atoms): 4 s on 8 vCPUs (AMD EPYC).", "starting structures, relaxed by the learned potential PET-MAD-S 1.6 (70 atoms): 80 s on 4 vCPUs (AMD EPYC).", "r²SCAN+rVV10 relaxations in our DFT code, with searches for lower electronic states, 8 runs (70 to 71 atoms): 123 to 352 s each on 16 vCPUs (AMD EPYC).", "a search for resting places and paths, by the learned potential PET-MAD-S 1.6 (71 atoms): 132 s on 8 vCPUs (AMD EPYC).", "single points in our DFT code, with searches for lower electronic states, by r²SCAN+rVV10, rev-vdW-DF2, RPBE, 3 runs (1 to 71 atoms): 53 to 543 s each on 16 vCPUs (AMD EPYC).", "HSE06+rVV10 single point in our DFT code, started from r²SCAN+rVV10's, with searches for lower electronic states, 3 runs (1 to 71 atoms): 14 to 77 s each on one H200.", "r²SCAN+rVV10 relaxation of the solid metal in our DFT code (1 atoms): 10 s on 8 vCPUs (AMD EPYC)."]}